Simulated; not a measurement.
{"series": "Rh in the voids of amorphous W–N", "what_changes": "the share of N", "about": "These values are gathered from the members' own records, and the series may have further members that aren't given here. A pair of members is compared in the methods that have both. The methods disagree on it if two put it in opposite orders, each by more than any stated margin, and it's otherwise too close to tell if one is within that margin. Signs are counted likewise. A percentage is null where the mean size is within the margin. Agreement between methods doesn't show that they're right.", "quantities": [{"quantity": "the mean solution energy of an extra atom that was put into a void, against its element, in eV", "methods_and_checks": ["Plane-wave PAW DFT, on paths that a learned potential proposed, in cells of 100 to 120 atoms that learned potentials quenched. The other methods are single points on them, and PBEsol's and RPBE's are scaled to their own volumes. This missed its check. It rests on three loose measurements of Cu's activation energy, with a mark of 25% on average. The last probably includes the energy of solution, and our mean top over the element is 58% under it. We found no value that we could use for amorphous Ta–N, Ta–Si–N, Ti–Si–N, W–N or a carbide. In 32 scored cases in metallic glasses the same barrier was on average 53% off, and too low in all. So these single hops' barriers and rates shouldn't be taken for those of long-range diffusion. No solution energy was checked. Sites differ, so in nitrides and carbides a case's mean solution energy has a standard error of about 0.24 eV (34% of its typical size), and its mean barrier one of 0.23 eV (18%). In other hosts those are 0.16 eV (26%) and 0.18 eV (16%)."], "members": [{"member": "amorphous W₄N", "note": "In 2 of 6 places it took a host atom's site. Its record has doubts on 2 of 6 places.", "r²SCAN": 0.25, "PBEsol": 0.26, "RPBE": 0.31}, {"member": "amorphous W₂N", "note": "In 1 of 6 places it took a host atom's site. Its record has doubts on 3 of 6 places.", "r²SCAN": -0.17, "PBEsol": -0.33, "RPBE": -0.03}, {"member": "amorphous WN", "note": "In 1 of 6 places it took a host atom's site. Its record has doubts on 3 of 6 places.", "r²SCAN": 0.39, "PBEsol": 0.19, "RPBE": 0.64}], "agreement": {"margin": 0.05, "all methods": {"on_each_member's_sign": {"agree": 2, "disagree": 0, "too_close_to_tell": 1}, "on_each_pair's_order": {"agree": 2, "disagree": 1}}, "PBEsol against r²SCAN": {"on_each_member's_sign": {"agree": 3, "disagree": 0}, "on_each_pair's_order": {"agree": 2, "disagree": 1}, "mean_difference": -0.117, "mean_absolute_difference_as_percent_of_the_mean_size": 45.7, "mean_absolute_difference_in_changes_between_members_as_percent_of_their_mean_size": 37.5}, "RPBE against r²SCAN": {"on_each_member's_sign": {"agree": 2, "disagree": 0, "too_close_to_tell": 1}, "on_each_pair's_order": {"agree": 3, "disagree": 0}, "mean_difference": 0.15, "mean_absolute_difference_as_percent_of_the_mean_size": 55.6, "mean_absolute_difference_in_changes_between_members_as_percent_of_their_mean_size": 33.9}}}, {"quantity": "the mean barrier of the lowest single hop that was found from where it came to rest, in eV", "methods_and_checks": ["Plane-wave PAW DFT, on paths that a learned potential proposed, in cells of 100 to 120 atoms that learned potentials quenched. The other methods are single points on them, and PBEsol's and RPBE's are scaled to their own volumes. This missed its check. It rests on three loose measurements of Cu's activation energy, with a mark of 25% on average. The last probably includes the energy of solution, and our mean top over the element is 58% under it. We found no value that we could use for amorphous Ta–N, Ta–Si–N, Ti–Si–N, W–N or a carbide. In 32 scored cases in metallic glasses the same barrier was on average 53% off, and too low in all. So these single hops' barriers and rates shouldn't be taken for those of long-range diffusion. No solution energy was checked. Sites differ, so in nitrides and carbides a case's mean solution energy has a standard error of about 0.24 eV (34% of its typical size), and its mean barrier one of 0.23 eV (18%). In other hosts those are 0.16 eV (26%) and 0.18 eV (16%)."], "members": [{"member": "amorphous W₄N", "note": "In 2 of 6 places it took a host atom's site. Its record has doubts on 2 of 6 places.", "r²SCAN": 1.71, "PBEsol": 1.62, "RPBE": 1.58}, {"member": "amorphous W₂N", "note": "In 1 of 6 places it took a host atom's site. Its record has doubts on 3 of 6 places.", "r²SCAN": 1.6, "PBEsol": 1.58, "RPBE": 1.49}, {"member": "amorphous WN", "note": "In 1 of 6 places it took a host atom's site. Its record has doubts on 3 of 6 places.", "PBEsol": 1.39, "RPBE": 1.28}]}, {"quantity": "the mean energy at that hop's top, against the guest's element, in eV", "methods_and_checks": ["Plane-wave PAW DFT, on paths that a learned potential proposed, in cells of 100 to 120 atoms that learned potentials quenched. The other methods are single points on them, and PBEsol's and RPBE's are scaled to their own volumes. This missed its check. It rests on three loose measurements of Cu's activation energy, with a mark of 25% on average. The last probably includes the energy of solution, and our mean top over the element is 58% under it. We found no value that we could use for amorphous Ta–N, Ta–Si–N, Ti–Si–N, W–N or a carbide. In 32 scored cases in metallic glasses the same barrier was on average 53% off, and too low in all. So these single hops' barriers and rates shouldn't be taken for those of long-range diffusion. No solution energy was checked. Sites differ, so in nitrides and carbides a case's mean solution energy has a standard error of about 0.24 eV (34% of its typical size), and its mean barrier one of 0.23 eV (18%). In other hosts those are 0.16 eV (26%) and 0.18 eV (16%)."], "members": [{"member": "amorphous W₄N", "note": "In 2 of 6 places it took a host atom's site. Its record has doubts on 2 of 6 places.", "r²SCAN": 1.96, "PBEsol": 1.88, "RPBE": 1.88}, {"member": "amorphous W₂N", "note": "In 1 of 6 places it took a host atom's site. Its record has doubts on 3 of 6 places.", "r²SCAN": 1.42, "PBEsol": 1.25, "RPBE": 1.45}, {"member": "amorphous WN", "note": "In 1 of 6 places it took a host atom's site. Its record has doubts on 3 of 6 places.", "PBEsol": 1.59, "RPBE": 1.92}]}]}